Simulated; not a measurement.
{"formula": "In2O3", "space_group": "Ia-3", "property": "a dopant's or impurity's charge states, levels and formation energy", "of": {"defect": "Mo on In's site", "site": ["In", "24d", 0.2839, 0, 0.25]}, "series": ["Guests on In's site in In2O3 (Ia-3)", "Mo on In's site in different crystals"], "results": {"r²SCAN": {"method": {"name": "r²SCAN supercell at one k-point, searched from several starting structures in PBEsol, corrected for its size, and set against HSE06's band edges, with the energies of the states that are stable or nearly so from a larger supercell of 160 atoms", "program": "VASP 6.6.1 for the supercells and the alignment of the band edges, and our DFT code for the host's permittivities, gap in HSE06 and competing phases, with our own scripts for the search, the relaxations and the size correction", "known_error": "As it's run here, against 33 measured levels of 4d and 5d metals on a site (21 in Si or Ge), this method was 0.18 eV off on average, or 14% of the gap (35% at worst), and mostly too high, where guessing mid-gap is 26% off. Any that it didn't find in the gap (5) count as at its edge. That passed our mark. The tests of the method as it's run here weren't blind: the calculation, and our rules for which values count, were refined after results on those cases had been seen, though nothing was fitted to them. Formation energies were checked only for 8 interstitial 3d metals in Si, and were 0.43 eV (16%) from measured ones on average, and mostly too low.", "formation_energies": "They are VASP's, all lowered by 0.02 eV, which is our DFT code's difference from it on single points at a charge of +3, each with its own elements. That is because VASP's PAW files here are lighter."}, "values": {"host_band_gap_in_HSE06_eV": 2.6, "stable_charges": [3, 2, 1, 0], "further_charges_may_be_stable": true, "transition_levels": [{"charges": "+3/+2", "above_valence_band_eV": 1.79, "below_conduction_band_eV": 0.82}, {"charges": "+2/+1", "above_valence_band_eV": 2.43, "below_conduction_band_eV": 0.18}, {"charges": "+1/0", "above_valence_band_eV": null, "below_conduction_band_eV": null}], "formation_energy_with_fermi_level_at_valence_band_top_eV": {"+3": -6.73, "+2": -4.94, "+1": -2.51, "0": null}, "formation_energy_with_fermi_level_in_mid_gap_eV": -2.82, "growth_for_these_energies": {"favours_the_defect": "most", "chemical_potentials_from_elements_at_0_K_eV": {"Mo": -0.19, "In": -0.02}, "in_equilibrium_with": ["solid InO from Alexandria", "solid MoO₂ from the Materials Project"]}, "unpaired_electrons": {"+3": 0, "+2": 1, "+1": 2}, "capture_of_a_carrier": {"charge_before": 2, "captures": "hole", "zero_phonon_line_eV": 1.79, "relaxation_energy_eV": 0.77, "mean_phonon_energy_meV": 71, "huang_rhys_factor": 10.8, "classical_barrier_to_nonradiative_capture_eV": 0.33, "emission_peak_if_radiative_eV": 1.01, "emission_width_at_300_K_eV": 0.59}}, "bader_charges": {"method": "Bader's partition of r²SCAN's density in our DFT code, on VASP's structures and spins, in units of e. They are usually much smaller than formal charges.", "by_the_cell's_charge": {"+3": {"guest": 2.85, "atom_that_it_replaces": 1.95, "nearest_neighbours": [{"element": "O", "count": 6, "mean_charge": -1.18, "in_the_perfect_crystal": -1.3}]}, "+2": {"guest": 2.59, "atom_that_it_replaces": 1.95, "nearest_neighbours": [{"element": "O", "count": 6, "mean_charge": -1.22, "in_the_perfect_crystal": -1.3}]}, "+1": {"guest": 2.28, "atom_that_it_replaces": 1.95, "nearest_neighbours": [{"element": "O", "count": 6, "mean_charge": -1.26, "in_the_perfect_crystal": -1.3}]}}}, "second_code": {"method": "Our DFT code repeated the stable states in r²SCAN as single points on VASP's structures and spins, with its own PAW files and its own energies of the elements. It then searched each for a lower electronic state, with the spin free and the atoms held. The structures, the band edges, any change in a larger supercell and any hydrogen-like estimate are taken from the first calculation, so those aren't checked.", "levels_above_valence_band": {"(+3/+2)": {"VASP_eV": 1.79, "dft_eV": 1.81, "difference_as_percent_of_the_gap": 1.0}, "(+2/+1)": {"VASP_eV": 2.43, "dft_eV": 2.44, "difference_as_percent_of_the_gap": 0.6}}, "formation_energy_from_the_elements_in_mid_gap": {"VASP_eV": -2.96, "dft_eV": -2.99, "difference_as_percent": -0.8}, "search_by_charge": {"+3": "It found no state more than 0.05 eV lower.", "+2": "It found no state more than 0.05 eV lower.", "+1": "It found no state more than 0.05 eV lower."}}, "g0w0": {"method": "Our DFT code ran G₀W₀ from r²SCAN, without spin–orbit coupling, on the host's own cell, with a k-mesh of 2×2×2, and on the defect's closed shells, with the supercell's 80 sites and one k-point. A closed shell's quasiparticle gives the level with the atoms held, and our own code corrects that for the cell's size, taking its charge as a point. VASP's energy of the relaxation that follows is added where an electron leaves, and subtracted where one arrives. A level that takes several electrons at once is the mean of its steps. These levels weren't converged in the cell's size or checked against measurements, and a d or f level can depend strongly on the functional from which G₀W₀ starts.", "host's_gap_eV": 2.88, "levels": {"(+3/+2)": {"r²SCAN's_level_as_percent_of_HSE06's_gap": 69, "G₀W₀'s_level_above_its_valence_band_eV": 1.71, "as_percent_of_its_gap": 59, "steps": [{"from_charge": 3, "to_charge": 2, "G₀W₀'s_level_with_the_atoms_held_eV": 2.43, "r²SCAN's_relaxation_energy_eV": 0.71, "change_in_a_larger_supercell_eV": -0.01}]}}}}, "HSE06": {"method": {"name": "HSE06 supercell at one k-point, with the atoms relaxed from where r²SCAN left them after a search in PBEsol, and corrected for its size, with r²SCAN's changes of energy in a larger supercell of 160 atoms", "program": "Our DFT code, after the semilocal runs in VASP 6.6.1, with our own scripts for the search, the relaxations and the size correction", "known_error": "As it's run here, against 33 measured levels of 4d and 5d metals on a site (21 in Si or Ge), this method was 0.12 eV off on average, or 10% of the gap (32% at worst), and mostly too high, where guessing mid-gap is 26% off. Any that it didn't find in the gap (6) count as at its edge. That passed our mark. The tests of the method as it's run here weren't blind: the calculation, and our rules for which values count, were refined after results on those cases had been seen, though nothing was fitted to them."}, "values": {"host_band_gap_eV": 2.61, "stable_charges": [3, 2, 1, 0], "further_charges_may_be_stable": true, "transition_levels": [{"charges": "+3/+2", "above_valence_band_eV": 1.61, "below_conduction_band_eV": 0.99}, {"charges": "+2/+1", "above_valence_band_eV": 2.27, "below_conduction_band_eV": 0.34}, {"charges": "+1/0", "above_valence_band_eV": null, "below_conduction_band_eV": null}], "capture_of_a_carrier": {"charge_before": 2, "captures": "hole", "zero_phonon_line_eV": 1.61, "relaxation_energy_eV": 0.94, "mean_phonon_energy_meV": 72, "huang_rhys_factor": 13.0, "classical_barrier_to_nonradiative_capture_eV": 0.12, "emission_peak_if_radiative_eV": 0.67, "emission_width_at_300_K_eV": 0.65}}}, "DD-RSH-CAM": {"method": {"name": "DD-RSH-CAM supercell at one k-point, with the atoms relaxed from where r²SCAN left them after a search in PBEsol, and corrected for its size, with r²SCAN's changes of energy in a larger supercell of 160 atoms", "program": "Our DFT code, after the semilocal runs in VASP 6.6.1, with our own scripts for the search, the relaxations and the size correction", "known_error": "As it's run here, against 31 measured levels of 4d and 5d metals on a site (21 in Si or Ge), this method was 0.17 eV off on average, or 13% of the gap (32% at worst), and mostly too high, where guessing mid-gap is 25% off. Any that it didn't find in the gap (6) count as at its edge. That passed our mark. It gave no value for 2 more. The tests of the method as it's run here weren't blind: the calculation, and our rules for which values count, were refined after results on those cases had been seen, though nothing was fitted to them."}, "values": {"host_band_gap_eV": 3.68, "stable_charges": [3, 2, 1, 0], "further_charges_may_be_stable": true, "transition_levels": [{"charges": "+3/+2", "above_valence_band_eV": 2.19, "below_conduction_band_eV": 1.48}, {"charges": "+2/+1", "above_valence_band_eV": 2.85, "below_conduction_band_eV": 0.83}, {"charges": "+1/0", "above_valence_band_eV": null, "below_conduction_band_eV": null}], "capture_of_a_carrier": {"charge_before": 2, "captures": "hole", "zero_phonon_line_eV": 2.19, "relaxation_energy_eV": 1.03, "mean_phonon_energy_meV": 75, "huang_rhys_factor": 13.6, "classical_barrier_to_nonradiative_capture_eV": 0.33, "emission_peak_if_radiative_eV": 1.16, "emission_width_at_300_K_eV": 0.69}}}}, "agreement": "The functionals r²SCAN, HSE06 and DD-RSH-CAM agree that this defect can turn positive (a donor level), and that it is stable at a charge of +3, +2, +1 and 0. A level counts here however deep it is, and needn't dope the crystal. Further charges may be stable in each. Of the levels that can be compared, (+2/+1) differs most: r²SCAN, HSE06 and DD-RSH-CAM put it 93%, 87% and 77% of the way up their gaps, and differ by 16% of the gap. Levels that aren't settled in r²SCAN, HSE06 and DD-RSH-CAM are left out of this comparison, and may differ more. These results aren't independent: the hybrids start from r²SCAN's structures and spins, or from each other's, and try no other charge, and r²SCAN takes HSE06's band edges.", "formation_energy_from_the_elements_in_mid_gap": {"about": "The guest comes from its element at 0 K, and any atom that it replaces returns to its own, so no compound limits their chemical potentials. The Fermi level is in the middle of HSE06's gap, and each method has its own lowest charge there. The elements have r²SCAN's structures and magnetic orders in each method, but for weak moments and moves worth under 0.05 eV, and any change that r²SCAN found in a larger supercell is added in each. Unless it's noted otherwise, the r²SCAN and rev-vdW-DF2 values are VASP's, shifted by our DFT code's difference from it on single points in r²SCAN. The HSE06 value comes from the same code and supercells as its levels, with no dispersion forces. The rev-vdW-DF2 value comes from single points in VASP on r²SCAN's structures and spins, at each charge within 0.5 eV of the lowest in r²SCAN. HSE06's and rev-vdW-DF2's formation energies haven't been checked against measurements. HSE06's value rests on elemental Mo, and a hybrid is poorly suited to a metal with partly filled d bands.", "r²SCAN": {"program": "VASP, shifted towards our DFT code", "charge": 3, "energy_eV": -2.99}, "HSE06": {"program": "our DFT code", "charge": 3, "energy_eV": -2.88, "by_charge_with_fermi_level_at_valence_band_top_eV": {"+3": -6.79, "+2": -5.18, "+1": -2.91}}, "rev-vdW-DF2": {"program": "VASP, shifted towards our DFT code", "charge": 3, "energy_eV": -3.3}, "agreement": {"on_the_sign": "they agree", "spread_eV": 0.42, "spread_as_percent_of_the_mean_size": 14}}, "explaining_quantities": {"about": "These are for the first supercell, and the charges that came out stable, except those whose energy is only an estimate. Each functional relaxes from the last one's structure, and stops once it's predicted to gain under 8 meV more (16 in r²SCAN, after its first step), so distances may be a few hundredths of an Å off its own minimum, or still the last one's. One k-point can split bonds that should be equal, by as much as 6% for a soft centre in a narrow gap, and so a splitting of that size doesn't show a real distortion. A guest's move off its site may be false too. Orbitals are Kohn–Sham ones at the supercell's one k-point, which misses the band edges, and count from that functional's own valence-band top with no correction for the cell's charge, so they aren't transition levels. The nearest atoms needn't all be bonded.", "host_band_edges_on_r²SCAN's_structure_with_the_mean_potentials_aligned": {"r²SCAN": {"valence_band_top_eV": 0.0, "conduction_band_bottom_eV": 1.66}, "HSE06": {"valence_band_top_eV": -0.75, "conduction_band_bottom_eV": 1.85}}, "host_static_permittivity_in_r²SCAN_principal_values": [10.5, 10.5, 10.5], "r²SCAN": {"moments_and_shares": "within VASP's atomic spheres", "nearest_atoms_of_the_replaced_atom_Å": {"O": [2.14, 2.14, 2.21, 2.21, 2.23, 2.23]}, "by_charge": {"+3": {"nearest_atoms_Å": {"O": [1.86, 1.86, 1.87, 1.87, 2.14, 2.14]}, "guest_off_its_site_Å": 0.06, "largest_move_of_a_host_atom_Å": 0.38, "the_cell's_moment_μB": 0, "highest_filled_orbital": {"eV": -0.11, "percent_on_the_guest": 0}, "lowest_empty_orbital": {"eV": 2.01, "percent_on_the_guest": 71}}, "+2": {"nearest_atoms_Å": {"O": [1.9, 1.9, 1.95, 1.95, 2.17, 2.17]}, "guest_off_its_site_Å": 0.04, "largest_move_of_a_host_atom_Å": 0.34, "the_cell's_moment_μB": 1, "moment_on_the_guest_μB": 0.84, "highest_filled_orbital": {"eV": 1.61, "percent_on_the_guest": 71}, "lowest_empty_orbital": {"eV": 2.34, "percent_on_the_guest": 70}}, "+1": {"nearest_atoms_Å": {"O": [2.01, 2.02, 2.03, 2.03, 2.2, 2.2]}, "guest_off_its_site_Å": 0.02, "largest_move_of_a_host_atom_Å": 0.21, "the_cell's_moment_μB": 2, "moment_on_the_guest_μB": 1.69, "highest_filled_orbital": {"eV": 1.83, "percent_on_the_guest": 73}, "lowest_empty_orbital": {"eV": 2.56, "percent_on_the_guest": 1}}}}, "HSE06": {"moments_and_shares": "Hirshfeld's and Voronoi's, in our DFT code", "nearest_atoms_of_the_replaced_atom_Å": {"O": [2.14, 2.14, 2.2, 2.21, 2.22, 2.23]}, "by_charge": {"+3": {"nearest_atoms_Å": {"O": [1.83, 1.83, 1.84, 1.84, 2.15, 2.15]}, "guest_off_its_site_Å": 0.07, "largest_move_of_a_host_atom_Å": 0.41, "the_cell's_moment_μB": 0, "highest_filled_orbital": {"eV": -0.11, "percent_on_the_guest": 0}, "lowest_empty_orbital": {"eV": 3.22, "percent_on_the_guest": 55}}, "+2": {"nearest_atoms_Å": {"O": [1.88, 1.88, 1.93, 1.93, 2.18, 2.18]}, "guest_off_its_site_Å": 0.05, "largest_move_of_a_host_atom_Å": 0.37, "the_cell's_moment_μB": 1, "moment_on_the_guest_μB": 0.81, "highest_filled_orbital": {"eV": 1.46, "percent_on_the_guest": 57}, "lowest_empty_orbital": {"eV": 3.46, "percent_on_the_guest": 1}}, "+1": {"nearest_atoms_Å": {"O": [2.0, 2.0, 2.0, 2.01, 2.17, 2.18]}, "guest_off_its_site_Å": 0.04, "largest_move_of_a_host_atom_Å": 0.22, "the_cell's_moment_μB": 2, "moment_on_the_guest_μB": 1.62, "highest_filled_orbital": {"eV": 1.83, "percent_on_the_guest": 60}, "lowest_empty_orbital": {"eV": 3.52, "percent_on_the_guest": 1}}}}, "DD-RSH-CAM": {"moments_and_shares": "Hirshfeld's and Voronoi's, in our DFT code", "nearest_atoms_of_the_replaced_atom_Å": {"O": [2.14, 2.14, 2.21, 2.21, 2.22, 2.22]}, "by_charge": {"+3": {"nearest_atoms_Å": {"O": [1.82, 1.82, 1.83, 1.83, 2.18, 2.18]}, "guest_off_its_site_Å": 0.08, "largest_move_of_a_host_atom_Å": 0.42, "the_cell's_moment_μB": 0, "highest_filled_orbital": {"eV": -0.12, "percent_on_the_guest": 0}, "lowest_empty_orbital": {"eV": 4.49, "percent_on_the_guest": 28}}, "+2": {"nearest_atoms_Å": {"O": [1.86, 1.86, 1.93, 1.93, 2.17, 2.17]}, "guest_off_its_site_Å": 0.04, "largest_move_of_a_host_atom_Å": 0.38, "the_cell's_moment_μB": 1, "moment_on_the_guest_μB": 0.83, "highest_filled_orbital": {"eV": 1.35, "percent_on_the_guest": 55}, "lowest_empty_orbital": {"eV": 4.57, "percent_on_the_guest": 1}}, "+1": {"nearest_atoms_Å": {"O": [2.0, 2.01, 2.01, 2.01, 2.16, 2.16]}, "guest_off_its_site_Å": 0.02, "largest_move_of_a_host_atom_Å": 0.21, "the_cell's_moment_μB": 2, "moment_on_the_guest_μB": 1.66, "highest_filled_orbital": {"eV": 1.61, "percent_on_the_guest": 57}, "lowest_empty_orbital": {"eV": 4.62, "percent_on_the_guest": 1}}}}}, "structure": {"host": {"relaxed_in": "r²SCAN", "relaxed_by": "our DFT code", "cell": {"a": 10.157}, "sites": [["In", "8a", 0, 0, 0], ["In", "24d", 0.2839, 0, 0.25], ["O", "48e", 0.0954, 0.1401, 0.6322]], "starting_structure": "a measured one from the Crystallography Open Database"}, "defect_in_r²SCAN": {"supercell_vectors_Å": [[0.0, 0.0, -10.157], [0.0, 10.157, 0.0], [10.157, 0.0, 0.0]], "the_16_nearest_atoms_from_the_guest_by_charge_Å": {"+3": [["O", -1.36, -0.83, -0.97], ["O", -1.36, 0.83, 0.97], ["O", 0.61, -1.15, 1.34], ["O", 0.61, 1.15, -1.34], ["O", 1.21, 1.36, 1.13], ["O", 1.21, -1.36, -1.13], ["In", 2.31, 0.05, 2.54], ["In", 2.31, -0.05, -2.54], ["In", -0.25, 2.24, 2.6], ["In", -0.25, -2.24, -2.6], ["In", 2.3, 2.56, -0.29], ["In", 2.3, -2.56, 0.29], ["O", 3.54, -0.97, 1.1], ["O", 3.54, 0.97, -1.11], ["In", -2.86, -0.02, 2.59], ["In", -2.86, 0.02, -2.59]], "+2": [["O", 0.59, -1.18, 1.37], ["O", 0.59, 1.17, -1.37], ["O", -1.38, -0.89, -1.04], ["O", -1.38, 0.89, 1.04], ["O", 1.24, -1.37, -1.15], ["O", 1.24, 1.37, 1.15], ["In", -0.28, 2.22, 2.56], ["In", -0.28, -2.22, -2.57], ["In", 2.28, 0.04, 2.54], ["In", 2.28, -0.04, -2.54], ["In", 2.27, -2.55, 0.29], ["In", 2.27, 2.55, -0.29], ["O", 3.54, -0.97, 1.11], ["O", 3.54, 0.97, -1.11], ["In", -2.85, -0.01, 2.56], ["In", -2.85, 0.01, -2.57]], "+1": [["O", 0.68, -1.22, 1.44], ["O", 0.68, 1.23, -1.45], ["O", -1.46, 0.92, 1.06], ["O", -1.46, -0.92, -1.07], ["O", 1.23, 1.4, 1.17], ["O", 1.23, -1.39, -1.18], ["In", 2.23, 0.03, 2.54], ["In", -0.32, 2.2, 2.55], ["In", 2.23, -0.02, -2.54], ["In", -0.32, -2.2, -2.55], ["In", 2.22, -2.54, 0.31], ["In", 2.22, 2.54, -0.32], ["O", 3.53, -0.97, 1.11], ["O", 3.53, 0.97, -1.11], ["In", -2.87, -0.01, 2.54], ["In", -0.35, -2.87, 2.52]]}}}, "notes": {"on all the methods": ["Charges from +3 to −1 were calculated, in a supercell of 80 atoms whose images lie 10.2 Å apart. There, at one mean-value k-point, away from Γ, VASP relaxed 71 defect structures with PBEsol, and then, with r²SCAN, the best at each charge that the defect held. A relaxation stops, often at its first step in the second functional, once it is predicted to gain under 4 meV more in the first or 8 meV in the second (16 after its first step), and that gain is counted. One that runs out of steps may have up to 50 meV left. The size correction (after Kumagai and Oba) uses a static permittivity of 10.5. Of the structures in PBEsol, 28 began from random distortions on the reported site, at charges of +3, +2 and +1, and two of these came to no usable end. Where PBEsol left other forms near the best there, the lowest few were relaxed in r²SCAN too. That stage found no clearly lower state that is counted. Each of two sites of In had its own search through the charges. The numbers here are for the site In2, on which the defect costs least in PBEsol at a charge of +3.", "The levels on the other site are only for information, and are from r²SCAN's energies in the first supercell, counted from HSE06's valence-band top. On In1 it costs 0.50 eV more in mid-gap, and has (+3/+2) at 1.66 eV; (+2/+1) at 2.22 eV; (+1/0) not settled. So a lower state on another site may have been missed.", "Only the nearest neighbours are listed, so longer bonds may be left out.", "An element's sites are numbered in the order in which the structure lists them.", "Every value leaves out spin–orbit coupling, which in r²SCAN hardly changes the host's gap.", "The host was relaxed with its symmetry kept. On a coarser k-mesh that both codes took, VASP's gap with the supercell's PAW files differs from our DFT code's in HSE06 by +0.003 eV (+0.1%), and in DD-RSH-CAM by −0.003 eV (−0.1%).", "DD-RSH-CAM's share of exact exchange comes from the electronic permittivity in r²SCAN, and wasn't made self-consistent. Fitted to the screening in the random-phase approximation on r²SCAN's bands, its inverse range is 1.40 Å⁻¹.", "The search can still miss a lower structure. In 91 settled defects of a random sample, twelve further random starting structures at each charge that they held lowered the least energy at some Fermi level by over 0.1 eV in 11, in r²SCAN's first supercell. The median of those falls was 0.4 eV (17% of the gap), and the largest 1.9 eV. Counting unstable charges too, 27 of 424 states fell by over 0.1 eV. This record's values include no such further random structures.", "To scale any error here, 0.1 eV is 3.8% of this crystal's gap in HSE06. The tests and other runs of ours that the methods' notes cite mostly used earlier builds of the programs."], "on r²SCAN": ["Aligned by the mean electrostatic potential, HSE06's valence-band top lies 0.75 eV below r²SCAN's, and its conduction-band bottom 0.19 eV above r²SCAN's, whose gap is 1.66 eV with the supercell's settings. Unless it is said below, a deep level stays put while those edges move, so its depth changes by that edge's shift.", "With r²SCAN, VASP also relaxed the states that are stable or nearly so in a larger supercell, of 160 atoms whose images lie 14.4 Å apart, and corrected them likewise. That changed their energies by −0.02 eV at +3, −0.03 eV at +2 and −0.04 eV at +1. The results include those changes, while the structures and the relaxation that follows a capture are the first cell's. Any other charge takes the change of the nearest one that was repeated. Counting from the valence-band top, the first cell alone gave (+3/+2) at 1.80 eV; (+2/+1) at 2.43 eV; (+1/0) not settled.", "The level (+1/0) isn't given: a further electron may well be held like the one before it, but this method can't show how deeply. It isn't known whether the defect can turn negative.", "At a charge of +3, it has 6 O at 1.86 to 2.14 Å, where In had 6 O at 2.14 to 2.23 Å. At a charge of +2, with one unpaired electron and 84% of the atoms' spin on one Mo, it has 6 O at 1.90 to 2.17 Å, where In had 6 O at 2.14 to 2.23 Å. At a charge of +1, with two unpaired electrons and 91% of the atoms' spin on one Mo, it has 6 O at 2.01 to 2.20 Å, where In had 6 O at 2.14 to 2.23 Å.", "At a charge of +2 the defect can capture a hole from the valence-band top, which frees 1.79 eV. The atoms then move, by 1.6 amu^½ Å in mass-weighted distance, and give 0.77 eV to phonons, so the emission peaks at 1.01 eV. Of that relaxation, 0.31 eV is the correction for the cell's size, mostly for the ions' polarisation beyond it. The motion and its forces are only those within the cell. By the forces that set off that motion, the phonons' mean energy is 71 meV, and so the Huang–Rhys factor is 11. That makes the band 0.55 eV wide at half its height in the cold, and 0.59 eV at 300 K. The two states' parabolas cross 0.33 eV up, which is the classical barrier to capture without light. Any error in HSE06's gap passes into these energies. Stiff modes rule the phonons' mean energy, so the Huang–Rhys factor is a lower bound. This isn't the light of a transition within Mo's own d or f shells, which wasn't calculated. The hole is taken from its band's edge, though by this method it first traps itself in this crystal, by 0.34 eV, which would lower the zero-phonon line by as much. In our tests of an earlier version of this method in GaN, emission peaks were 0.15 to 0.9 eV too low, or 4 to 26% of its gap.", "Where Mo has a partly filled d or f shell, its levels are less sure, since r²SCAN misplaces such a shell.", "These numbers aren't settled, and are only for information. With the Fermi level at the valence-band top, the formation energy came out at 0.07 eV or less at a charge of 0. A bound isn't a run's energy, but that of the next charge with a weakly bound carrier added.", "O₂ is taken as no richer than at 1000 K and 1 bar, and all else is at 0 K. With the Fermi level less than 2.51 eV above the valence-band top its energy is below zero, so it would form until it had pushed the Fermi level back.", "HSE06 often makes so wide a gap too narrow, by a few tenths of an eV or, in the widest, by over 2 eV, so levels may lie further from one edge or both than is given, and one just inside the true gap may be missed. The edges' error also passes into the formation energies of charged states, and of those with a shallow or localised carrier.", "The chemical potentials rest on energies at 0 K in r²SCAN, by our DFT code, of the elements, the host and any competing phases, each relaxed within its symmetry and searched for lower magnetic states in small cells. Those phases were picked from lists of known and predicted crystals by earlier calculations and learned potentials' estimates, so one may have been missed. Unmeasured cells that seem to be only the host with a little of the guest weren't counted.", "The potentials depend on a compound of which our lists have no measured structure. If it isn't really so stable, the defect would usually cost less."], "on HSE06": ["Our DFT code then relaxed the perfect cell and four of the defect's structures in HSE06, on the same lattice. The perfect cell's atoms hardly moved. The valence-band top and the gap of 2.61 eV are HSE06's by our DFT code for the crystal's own cell, whose atoms were relaxed likewise, but on a k-mesh and with its symmetry kept. That hardly changed the gap.", "At each structure's end our DFT code searched for a lower electronic state, with the net spin free. The atoms were held in that search, so it can miss a state that is lower only once they have moved. For the states that count it found none more than 0.03 eV lower.", "With r²SCAN, VASP also relaxed the states that are stable or nearly so in a larger supercell, of 160 atoms whose images lie 14.4 Å apart, and corrected them likewise. That changed their energies by −0.02 eV at +3, −0.03 eV at +2 and −0.04 eV at +1. HSE06 wasn't run in that cell, and its energies at those charges are given the same changes. Any other charge takes the change of the nearest one that was repeated.", "As the Fermi level rises through the gap, the defect's charge goes from +3 to +2, then +1, then 0. (+3/+2) lies 1.61 eV above the valence-band top and 0.99 eV below the conduction-band bottom. (+2/+1) lies 2.27 eV above the valence-band top and 0.34 eV below the conduction-band bottom. (+1/0) isn't settled: at a charge of 0, a further electron may well be held like the one before it, but this method can't show by how much. It isn't known whether the defect can turn negative.", "Counting from the valence-band top, the study from r²SCAN's energies, in the same gap, has (+3/+2) at 1.79 eV; (+2/+1) at 2.43 eV; (+1/0) not settled.", "At a charge of +3, it has 6 O at 1.83 to 2.15 Å, where In had 6 O at 2.14 to 2.23 Å. At a charge of +2, with one unpaired electron and 80% of the atoms' spin on one Mo, it has 6 O at 1.88 to 2.18 Å, where In had 6 O at 2.14 to 2.23 Å. At a charge of +1, with two unpaired electrons and 81% of the atoms' spin on one Mo, it has 6 O at 2.00 to 2.18 Å, where In had 6 O at 2.14 to 2.23 Å.", "In HSE06 some of the charge is in a band at a charge of 0, so that state is left out.", "The defect's own relaxation in HSE06 gained 0.06 eV at +3, 0.03 eV at +2 and 0.04 eV at +1.", "At a charge of +2 the defect can capture a hole from the valence-band top, which frees 1.61 eV. The atoms then move, by 1.8 amu^½ Å in mass-weighted distance, and give 0.94 eV to phonons, so the emission peaks at 0.67 eV. Of that relaxation, 0.34 eV is the correction for the cell's size, mostly for the ions' polarisation beyond it. The motion and its forces are only those within the cell. By the forces that set off that motion, the phonons' mean energy is 72 meV, and so the Huang–Rhys factor is 13. That makes the band 0.62 eV wide at half its height in the cold, and 0.65 eV at 300 K. The two states' parabolas cross 0.12 eV up, which is the classical barrier to capture without light. Any error in HSE06's gap passes into these energies. Stiff modes rule the phonons' mean energy, so the Huang–Rhys factor is a lower bound. This isn't the light of a transition within Mo's own d or f shells, which wasn't calculated. This hybrid's light, as it's calculated here, wasn't checked against measurement.", "Where Mo has a partly filled d or f shell, its levels are less sure, since its starting structures and spins come from semilocal functionals, and a hybrid too can misplace such a shell.", "These further numbers aren't settled. A state at a charge of 0 isn't counted, since some of the charge is in a band. If it is counted, then by HSE06's own states, at +3, +2, +1 and 0, (+1/0) lies 0.67 eV inside the conduction band. The energy of so spread an electron depends on the cell. At its one k-point, the perfect crystal's lowest empty level lies 0.93 eV above the conduction-band bottom, and the electron gains up to 0.12 eV by exchange with itself.", "HSE06 often makes so wide a gap too narrow, by a few tenths of an eV or, in the widest, by over 2 eV, so levels may lie further from one edge or both than is given, and one just inside the true gap may be missed."], "on DD-RSH-CAM": ["Our DFT code then relaxed the perfect cell and four of the defect's structures in DD-RSH-CAM, on the same lattice. The perfect cell's atoms moved by up to 0.01 Å, which gained 0.03 eV, and the defect's structures were given the same moves beforehand. The valence-band top and the gap of 3.68 eV are DD-RSH-CAM's by our DFT code for the crystal's own cell, whose atoms were relaxed likewise, but on a k-mesh and with its symmetry kept. That hardly changed the gap. DD-RSH-CAM's share of exact exchange falls from 100% at short range to 23% at long range, which is the inverse of the crystal's electronic permittivity, and is half way between at 0.3 Å.", "At each structure's end our DFT code searched for a lower electronic state, with the net spin free. The atoms were held in that search, so it can miss a state that is lower only once they have moved. For the states that count it found none more than 0.03 eV lower.", "With r²SCAN, VASP also relaxed the states that are stable or nearly so in a larger supercell, of 160 atoms whose images lie 14.4 Å apart, and corrected them likewise. That changed their energies by −0.02 eV at +3, −0.03 eV at +2 and −0.04 eV at +1. DD-RSH-CAM wasn't run in that cell, and its energies at those charges are given the same changes. Any other charge takes the change of the nearest one that was repeated.", "As the Fermi level rises through the gap, the defect's charge goes from +3 to +2, then +1, then 0. (+3/+2) lies 2.19 eV above the valence-band top and 1.48 eV below the conduction-band bottom. (+2/+1) lies 2.85 eV above the valence-band top and 0.83 eV below the conduction-band bottom. (+1/0) isn't settled: at a charge of 0, a further electron may well be held like the one before it, but this method can't show by how much. It isn't known whether the defect can turn negative.", "Counting from the valence-band top, the study from r²SCAN's energies, in HSE06's gap of 2.6 eV, has (+3/+2) at 1.79 eV; (+2/+1) at 2.43 eV; (+1/0) not settled. That puts (+3/+2) 0.82 eV and (+2/+1) 0.18 eV below HSE06's conduction-band bottom.", "At a charge of +3, it has 6 O at 1.82 to 2.18 Å, where In had 6 O at 2.14 to 2.22 Å. At a charge of +2, with one unpaired electron and 80% of the atoms' spin on one Mo, it has 6 O at 1.86 to 2.17 Å, where In had 6 O at 2.14 to 2.22 Å. At a charge of +1, with two unpaired electrons and 83% of the atoms' spin on one Mo, it has 6 O at 2.00 to 2.16 Å, where In had 6 O at 2.14 to 2.22 Å.", "In DD-RSH-CAM some of the charge is in a band at a charge of 0, so that state is left out.", "The defect's own relaxation in DD-RSH-CAM gained 0.16 eV at +3, 0.07 eV at +2 and 0.05 eV at +1.", "At a charge of +2 the defect can capture a hole from the valence-band top, which frees 2.19 eV. The atoms then move, by 2.0 amu^½ Å in mass-weighted distance, and give 1.03 eV to phonons, so the emission peaks at 1.16 eV. Of that relaxation, 0.34 eV is the correction for the cell's size, mostly for the ions' polarisation beyond it. The motion and its forces are only those within the cell. By the forces that set off that motion, the phonons' mean energy is 75 meV, and so the Huang–Rhys factor is 14. That makes the band 0.65 eV wide at half its height in the cold, and 0.69 eV at 300 K. The two states' parabolas cross 0.33 eV up, which is the classical barrier to capture without light. Any error in DD-RSH-CAM's gap passes into these energies. Stiff modes rule the phonons' mean energy, so the Huang–Rhys factor is a lower bound. This isn't the light of a transition within Mo's own d or f shells, which wasn't calculated. This hybrid's light, as it's calculated here, wasn't checked against measurement.", "Where Mo has a partly filled d or f shell, its levels are less sure, since its starting structures and spins come from semilocal functionals, and a hybrid too can misplace such a shell.", "These further numbers aren't settled. A state at a charge of 0 isn't counted, since some of the charge is in a band. If it is counted, then by DD-RSH-CAM's own states, at +3, +2, +1 and 0, (+1/0) lies 0.42 eV inside the conduction band. The energy of so spread an electron depends on the cell. At its one k-point, the perfect crystal's lowest empty level lies 0.96 eV above the conduction-band bottom, and the electron gains up to 0.41 eV by exchange with itself.", "In our tests on oxides of Zn, Cd or main-group metals, DD-RSH-CAM's gap was usually wider than the measured one, in nine of them by 0.7 eV on average. So this gap may be too wide, and levels may lie nearer one edge or both than is given."]}, "run_times": ["HSE06 single point, with a search for lower states, in our DFT code (80 atoms): 14 s on one H100.", "HSE06 relaxation, with a search for lower states, in our DFT code, 5 runs (80 atoms): 13 to 35 s each on one H200.", "HSE06 band edges of the host in our DFT code (40 atoms): 54 s on 16 vCPUs (AMD EPYC).", "HSE06 relaxation of the host's own cell in our DFT code (40 atoms): 105 s on 8 vCPUs (AMD EPYC).", "HSE06 band edges of the host in our DFT code (40 atoms): 225 s on 8 vCPUs (Intel Xeon).", "DD-RSH-CAM single point, with a search for lower states, in our DFT code (80 atoms): 454 s on 8 vCPUs (AMD EPYC).", "DD-RSH-CAM relaxation, with a search for lower states, in our DFT code (80 atoms): 398 s on 8 vCPUs (AMD EPYC).", "DD-RSH-CAM band edges of the host in our DFT code (40 atoms): 102 s on 16 vCPUs (AMD EPYC).", "DD-RSH-CAM relaxation of the host's own cell in our DFT code (40 atoms): 226 s on 8 vCPUs (Intel Xeon).", "DD-RSH-CAM band edges of the host in our DFT code (40 atoms): 318 s on 8 vCPUs (AMD EPYC).", "DD-RSH-CAM relaxation, with a search for lower states, in our DFT code, 4 runs (80 atoms): 34 to 63 s each on one H200.", "HSE06 single point, with a search for lower states, in our DFT code (80 atoms): 13 s on one H200.", "DD-RSH-CAM single point, with a search for lower states, in our DFT code (80 atoms): 17 s on one H200.", "HSE06 single point of a reference in our DFT code, 2 runs (1 atoms): 21 to 26 s each on 8 vCPUs (AMD EPYC).", "r²SCAN single point, with a search for lower states, in our DFT code, 4 runs (80 atoms): 42 to 116 s each on 8 vCPUs (AMD EPYC).", "r²SCAN single point of a reference in our DFT code, 2 runs (1 atoms): 4 s each on 8 vCPUs (AMD EPYC).", "G₀W₀ of the host in our DFT code (40 atoms): 22 s on 16 vCPUs (AMD EPYC).", "G₀W₀ of a doped supercell in our DFT code (80 atoms): 229 s on 16 vCPUs (AMD EPYC)."]}